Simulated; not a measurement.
{"formula": "Ti2Mn2RhIrGe2", "space_group": "P-4m2", "property": "Mössbauer parameters", "of": {"nucleus": "193Ir"}, "method": {"name": "r²SCAN", "program": "dft", "known_error": "These runs use's own PAW data, which differ from the ground state's."}, "notes": ["Spin–orbit coupling is left out, which can move the gradients at and beside Ir. In our tests it moved some heavy elements' by next to nothing, and Bi's in Bi₂Se₃ by over half.", "The remaining notes are on the crystal's structure and ground state.", "In an intermetallic compound, boride, carbide or silicide of a transition metal, the gap in r²SCAN can be too wide as well as too narrow."], "values": {"sites": {"Ir": {"isomer_shift_mm_per_s": 0.22, "quadrupole_splitting_mm_per_s": -0.07, "Vzz_1e21_V_per_m2": -0.47, "asymmetry": 0, "Vzz_axis": "along c"}}}, "structure": {"cell": {"a": 4.211, "c": 5.956}, "sites": [["Ti", "2g", 0, 0.5, 0.2499], ["Mn", "1a", 0, 0, 0], ["Mn", "1c", 0.5, 0.5, 0.5], ["Rh", "1b", 0.5, 0.5, 0], ["Ir", "1d", 0, 0, 0.5], ["Ge", "2g", 0, 0.5, 0.7527]], "relaxed_in": "r²SCAN", "starting_structure": "a calculated one from the Open Quantum Materials Database"}, "ground_state": {"method": "r²SCAN", "program": "dft", "energy_above_hull_meV_per_atom": 152, "magnetic_order": "none"}, "notes_on_the_results": {"notes": ["The parameters are for atoms at rest. Velocities are for the γ ray of 73 keV. The splitting has the sign of eQVzz, for the ground level's tabulated quadrupole moment Q of +751 mb (Stone, IAEA, INDC(NDS)-0833, 2021).", "By Löwdin's projections in the DFT code, Ir's d orbitals hold 8.05 electrons, and dxy + dx²−y² − (dxz + dyz)/2 − dz² is −0.01, with z along the axis of Vzz. These counts move charge from anions to cations, so they compare only between sites with like neighbours, and to about 0.03 electron. A positive imbalance makes Vzz more positive, but uneven p orbitals, which aren't counted, often outweigh it.", "The isomer shift is against Ir metal, from the density at the nucleus by a straight line that is fitted to the measured shifts of 7 sites. So few sites make the known error itself unsure, and five of them are complex ions, which we calculated in salts of our own choice."]}, "run_times": {"this_property": ["r²SCAN single point with electric field gradients (8 atoms, 392 k-points): 33 s on 4 vCPUs (Intel Xeon).", "r²SCAN single point (8 atoms, 392 k-points): 20 s on 4 vCPUs (AMD EPYC).", "Together these used 3.5 vCPU-minutes."]}}